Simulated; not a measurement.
{"formula": "YAgSi", "space_group": "P-62m", "property": "phonon-limited electrical resistivity", "method": {"name": "An attempt at harmonic phonons and their coupling to the electrons by linear response in r²SCAN, without spin–orbit coupling, and then at the Boltzmann equation, whose result our own script scales to the converged plasma energy", "program": "dft"}, "notes": ["The DFT code relaxed the crystal again in r²SCAN, where its volume is the same. Linear response gave its harmonic phonons and their coupling to the electrons, on a mesh that stands for a supercell 13 Å wide. The electrons' smearing of 0.4 eV, with which the phonons were calculated, can hide a weak charge-density wave. For the sums over the Fermi surface, the phonons and their coupling were interpolated onto a much denser mesh."], "caution": "Some of these results are doubtful; see the notes after them.", "structure": {"cell": {"a": 7.041, "c": 4.191}, "sites": [["Y", "3f", 0.4173, 0, 0], ["Ag", "3g", 0.7503, 0, 0.5], ["Si", "1a", 0, 0, 0], ["Si", "2d", "1/3", "2/3", 0.5]], "relaxed_in": "r²SCAN", "starting_structure": "a calculated one from the Materials Project"}, "values": {"resistivity_300K_microohm_cm": null}, "ground_state": {"method": "r²SCAN", "program": "dft", "energy_above_hull_meV_per_atom": 0, "magnetic_order": "none"}, "notes_on_the_results": {"notes": ["No value is given. It is a semimetal or a poor metal, with a plasma energy of 1.3 eV in r²SCAN, whose few carriers depend too much on the functional and the mesh.", "The run's numbers follow all the same. They may be far off.", "By the Boltzmann equation, phonons give a perfect crystal 83.7 μΩ cm at 300 K, as the inverse of its mean conductivity. It is 145 in the plane of a and b, and 45.4 along c.", "Carriers, in r²SCAN: a plasma energy of 1.28 eV, 0.13 states per eV per atom at the Fermi level, and a root mean square speed of 0.31 × 10⁶ m/s. The plasma energy is a root mean square over directions. It is 0.966 in the plane of a and b, and 1.76 along c.", "Scattering: λ = 0.13, and λ_tr = 0.13 with each collision counted by how much it turns the current. Half of λ_tr comes from phonons under 17.6 meV. The lifetime, by Drude's formula, is 35.4 fs.", "In μΩ cm, the resistivity is 1207 λ_tr over the square of the plasma energy in eV, times 0.94 for how fully 300 K excites the phonons, and times 0.94 for the rest: the current favours the states that scatter least, and the bands change within kT of the Fermi level. With only the temperature and the phonons' excitation changed, as in Ziman's formula, it rises by 0.374% per K at 300 K, and falls to 11.7 μΩ cm at 77 K, where that formula errs high. Half of the resistivity at 77 K comes from phonons under 14.1 meV.", "The mean free path, weighted by the current, is 13.0 nm. A square wire 8 nm wide along c, the best of three directions at right angles, would have 80.6 μΩ cm, if its walls scatter every electron diffusely. Wires in other directions may differ: in our two tests on cubic metals, they gave up to 7% more in NiAl, and about twice as much in ReO₃.", "By Drude's formula, the resistivity is scaled from the plasma energy on the Fermi surface's mesh to the converged one. The mean free path isn't scaled, and its change with the mesh isn't given. With an eighth of the points on the mesh for the Fermi surface, the resistivity comes out 1% lower, and the wire's differs by 1%. The full mesh's density of states is within 3% of the converged one. The phonons' own mesh wasn't refined. At q = (0, 0, 0.5) and q = (0.5, 0, 0.5) in the reciprocal axes of the cell that is given, where a distortion would double the primitive cell, the phonons are merely interpolated, so an instability there could be missed."], "on_the_method": {"known_error": "In our tests it gave 0.35 to 1.6 times the measured resistivities of 37 compounds, and typically 0.85 times. Those runs had passed the checks that this one failed."}}, "run_times": {"this_property": ["r²SCAN single point, 2 runs (9 atoms): 7 s (96 k-points) and 15 s (588 k-points) on 4 vCPUs.", "r²SCAN relaxation (9 atoms, 243 k-points, 2 steps): 14 s on 4 vCPUs (Intel Xeon 6975P-C).", "r²SCAN DFPT electron–phonon coupling with its ground state, Boltzmann resistivity and Eliashberg equations (9 atoms, 324 k-points, 12-point q-mesh, 6,144-point fine k- and q-mesh): 8.0 min on 60 vCPUs (AMD EPYC).", "Together these used 8.0 vCPU-hours."]}}